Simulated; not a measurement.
{"formula": "Rb2U3NpO12", "space_group": "C2/m", "property": "orbital make-up of the electronic states", "method": {"name": "r²SCAN+U (U = 1 eV on uranium and 1 eV on Np), with Löwdin's projections of the states", "program": "dft", "known_error": "We haven't tested it with a U on an f shell, and without a U another choice of orbitals often changes a share by 10 to 60% of itself, and typically moves a centre by 0.1 eV, or by 0.3 for an early metal's d and 0.7 for a metal's p."}, "notes": ["The DFT code projects the states on free atoms' orbitals, made orthogonal by Löwdin's method, and our own script averages over energy, so counts and shares are approximate.", "A shell's centre is the mean energy of the middle 80% of its filled states, over all its element's atoms, and its marks are the means around their 10% and 90% points. Its count includes its share of the bonds, so a formally empty shell has one too.", "What a shell has below the lowest energy that is counted, as in the 2s bands of N, O and F, is left out, so its count can be short.", "Energies are from the valence-band top, and states are counted down to −12 eV, or −17 for Rb 4p. A shell may have gaps between its marks, so its centre is a mean and needn't be a level. Weight in a distant band can pull a mark far out, and the centre too.", "The U lowers the filled states of the shell that it acts on and raises the empty ones, so these figures depend on its size.", "In reality the 5f states of U and Np are much changed by spin–orbit coupling and by correlation, which are left out, so their figures are only a rough guide.", "The shares of the highest filled and the lowest empty state are means over any states that are degenerate with them. Those within 0.3 eV can differ, since a flatter band nearby can outweigh that state.", "Most metals' empty p shells aren't projected on, so their neighbours' counts and shares take in part of that weight.", "The d shells of U and Np are wide enough to take in part of the neighbours' states, so their weight in the filled states can be too high.", "These states are calculated without spin–orbit coupling, which would split Rb 4p.", "The remaining notes are on the crystal's structure and ground state.", "The ground state's moments on uranium and neptunium are the spins alone, without the orbital moments that spin–orbit coupling brings. The real moments on uranium and neptunium, and their order, may be quite different, or they may vanish.", "In our tests on UO₂, CeO₂ and CeF₃, the gap in r²SCAN+U was about 1 to 3 eV too narrow (against the measured gaps in Chen and Kaltsoyannis, J. Phys. Chem. C 126, 11426, 2022; Lukens et al., Chemical Science, 2023; and Itoh et al., Journal of Luminescence, 2009).", "With spin–orbit coupling a gap in r²SCAN+U is usually too narrow, so it needn't be nearer the real one than the gap without.", "r²SCAN+U can choose the wrong magnetic order, or give one to a crystal that really has none.", "With a U, an order of the f orbitals can distort a crystal far more than it really does."], "caution": "The crystal's structure or ground state is in some doubt; see the notes after the results.", "values": {"filled_shells": {"Rb 4p": {"electrons_per_atom": 6.0, "centre_eV": -10.69, "lower_mark_eV": -10.7, "upper_mark_eV": -10.6}, "U 6d": {"electrons_per_atom": 1.6, "centre_eV": -4.06, "lower_mark_eV": -4.9, "upper_mark_eV": -2.8}, "U 5f": {"electrons_per_atom": 2.4, "centre_eV": -2.46, "lower_mark_eV": -3.8, "upper_mark_eV": -0.3}, "Np 6d": {"electrons_per_atom": 1.5, "centre_eV": -4.17, "lower_mark_eV": -5.1, "upper_mark_eV": -2.8}, "Np 5f": {"electrons_per_atom": 3.6, "centre_eV": -1.8, "lower_mark_eV": -3.7, "upper_mark_eV": -0.4}, "O 2p": {"electrons_per_atom": 4.5, "centre_eV": -3.06, "lower_mark_eV": -4.6, "upper_mark_eV": -1.5}}, "shares_within_0.3_eV_of_the_valence_band_top_percent": {"U 5f": 96, "Np 5f": 3, "O 2p": 1}, "shares_within_0.3_eV_of_the_conduction_band_bottom_percent": {"U 5f": 97, "Np 5f": 2, "O 2p": 1}, "shares_of_the_highest_filled_state_percent": {"U 5f": 99, "O 2p": 1}, "shares_of_the_lowest_empty_state_percent": {"U 5f": 99}, "other_spins_edge_below_the_valence_band_top_eV": 0.29, "other_spins_edge_above_the_conduction_band_bottom_eV": 0.01, "top_and_bottom_have_opposite_spins": true}, "structure": {"cell": {"a": 13.711, "b": 7.985, "c": 7.928, "beta": 124.53}, "sites": [["Rb", "4i", 0.3498, 0, 0.6796], ["U", "2a", 0, 0, 0], ["U", "4e", 0.25, 0.25, 0], ["Np", "2c", 0, 0, 0.5], ["O", "4i", 0.0665, 0, 0.3391], ["O", "4i", 0.3124, 0, 0.0448], ["O", "8j", 0.1232, 0.188, 0.0686], ["O", "8j", 0.135, 0.196, 0.7075]], "relaxed_in": "r²SCAN+U (U = 1 eV on uranium and 1 eV on Np)", "starting_structure": "a calculated one from the Alexandria database"}, "ground_state": {"method": "r²SCAN+U", "program": "dft", "energy_above_hull_meV_per_atom": 55, "magnetic_order": "ferrimagnetic", "kind_of_order_is_decided_in_this_method": false}, "notes_on_the_results": {"notes": ["The highest energy at which Rb 4p holds most of the states is −10.63 eV, and the next band begins 5.15 eV above that.", "The remaining notes are on the crystal's structure and ground state.", "The crystal's relaxation moved far from the starting structure.", "The crystal's relaxation began in space group R-3m with 18 atoms in the primitive cell, and didn't keep that symmetry.", "The magnetic order is undecided, since the lowest states are too close to rank with confidence.", "The electrons with a U may settle in several states, and this is the lowest that a search found in this cell."]}, "run_times": {"this_property": ["r²SCAN+U single point with density of states (18 atoms, 4×4×4 k-mesh, 9×9×9 k-mesh for the density of states, spin-polarised): 2.6 min on 16 vCPUs (Intel Xeon)."]}}